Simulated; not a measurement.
{"property": "core-level binding energies and their shifts (XPS)", "surface": "Ru(0001), with a quarter layer of O in hcp hollows (2×2)", "species": "AlHMe2 (hydridodimethylaluminium), after a reaction on the surface. It is split into CH4Al (bonded to the surface's O and Ru) and CH3 (bonded to the surface's Ru). Within the adsorbate 1 Al–C bond opened.", "structure_from": "r²SCAN+rVV10 in our DFT code relaxed it, after a search with a learned potential. That search was for the whole adsorbate and met this product on the way, so other products may lie lower, and the barrier to it wasn't calculated. In that functional it lies at -3.25 eV from the clean slab and the free adsorbate.", "series": ["Core levels of the products of the adsorption of compounds of Al on Ru(0001), with a quarter layer of O in hcp hollows (2×2), changing the ligands", "Core levels of the products of the adsorption of AlHMe2 on the metals, nitrides and oxides that meet in selective deposition, changing the surface", "Core levels of the products of the adsorption of AlHMe2 on Ru(0001), changing how the surface is ended"], "slab": "The slab was cut from the bulk crystal, with 4 atomic layers. The lowest 2 are held at the bulk's places. Here its cell has 64 Ru, 4 O, Al, 7 H and 2 C in all, on 1.01 nm², which makes 0.99 of the added species per nm².", "definition": "A binding energy is the energy that takes one electron out of that atom's core shell, with the other electrons relaxed and the nuclei held, as in the main line of an X-ray photoelectron spectrum (XPS). It counts from the Fermi level. For a shift from a gas, the clean face's work function is added. A shift is this line less the other, so that a positive one is a higher binding energy. Its initial-state part is the change in the depth of the shell's Kohn–Sham level without a hole, and its final-state part is the rest, which is negative where the hole is better screened. Satellites, multiplets and vibrations are left out.", "method": "Plane-wave PAW DFT in VASP 6.6.1, in r²SCAN, RPBE and PBEsol, all on that one structure, with a cutoff of 450 eV, real-space projectors, Gaussian smearing of 0.15 eV, a shifted 3×3 mesh, and the Coulomb kernel cut off across the vacuum. The PAW files are Ru, O, Al_GW, H and C. Each energy is the difference of two self-consistent total energies, with and without the hole (ΔSCF). The hole is spherical and has no spin, and the rest of the core is frozen. The runs have no spin. The electron goes to the Fermi level. Our own classical correction, for a charge and its mirror image with the calculated dipole, takes out the repulsion of the hole's periodic images. Charges are Bader's, from critic2, and count the hole's own. They're only a rough guide to a shift, since a hole makes its atom's basin swell, and the border between two atoms of one element moves easily. So a species' gain of Bader electrons overstates what the hole draws from the slab, most of all where its atom is bonded to the surface. A bond here is a distance within about 0.4 Å of the sum of two covalent radii. For H that is 0.3 Å, but one of the species' that bridges to the surface stays bonded until it's about a fifth further off than in the free molecule.", "scale": "The calculation gives only differences, so each functional is made to match one measured line of each element, which no shift depends on: Al 2p3/2 at 72.7 eV from the Fermi level in aluminium (as given by Preobrajenski et al., 2021); C 1s at 290.84 eV in CH4 gas (as given by Wang and Chong, 2025); Ru 3d5/2 at 280 eV from the Fermi level in ruthenium (as given by the X-Ray Data Booklet); O 1s at 539.9 eV in H2O gas (as given by Ozaki et al., 2016).", "known_errors": "Our lab check was on faces of metals, clean and with atoms or small molecules. r²SCAN missed 19 measured shifts of the substrate's own top atoms by 0.07 eV on average, or 20% of their mean size (RPBE by 0.06 eV and PBEsol by 0.06 eV), and by 0.1 at most, and had the right sign in 15 of the 15 of 0.2 eV or more. It missed 34 binding energies by 0.20 eV on average, or 0.05% (RPBE by 0.26 eV and PBEsol by 0.27 eV), and by 0.7 at most. In a change of those from one species or surface to another it missed by 0.29 eV, or 23% of the changes' mean size. That met our own marks. It had no case like this one, with such a species on this sort of substrate, so these values' errors may be larger. The scale of Al is set in a metallic crystal, and carries over to other materials less well. On such scales r²SCAN's binding energies of gases were off from measurements by -0.1 to +0.1 eV for Sn, -1.2 to -0.3 eV for Ti, -1.1 to -0.3 eV for Cr, +0.3 to +0.4 eV for Fe and +0.2 to +0.9 eV for Co (at most 0.3%), and no other element was tested. A distance between such a line and another element's has that error too, and shifts between like compounds should be surer. On the molecules by which we chose the PAW files, r²SCAN's shifts differed on average from those of all-electron PySCF, whose whole core relaxes, by 0.15 eV for Al (6%; 6 molecules; 0.09 eV in the final-state part alone), 0.05 eV for C (1%; 10 molecules; 0.03 eV in the final-state part alone), 0.34 eV for Ru (5%; 3 molecules; 0.07 eV in the final-state part alone) and 0.03 eV for O (2%; 8 molecules; 0.05 eV in the final-state part alone). In tests on Al, Cu or Ru, a line moved by 0.02 eV on average and 0.07 at most with the holes twice as far apart, at the same coverage (6 holes, in PBEsol); by 0.01 eV on average and 0.02 at most with a finer k-mesh (6 holes, in PBEsol); by 0.04 eV on average and 0.14 at most with a cutoff of 600 eV and exact projectors (6 holes, in r²SCAN). At the top of a tall species the holes' distance moved one by 0.11 eV. No thicker slab of a metal was tested. No shift of a surface species from a free molecule was checked against measurements, and such a one also has the error of the face's vacuum level. The lines are for this coverage, and include the field of the species in the other cells. In three PBEsol tests outside metals, a quarter of the coverage moved a line by 0.14 to 0.37 eV, or 14 to 27% of the species' change to the vacuum level. A line also depends on its structure: bonds 0.02 Å shorter moved one molecule's Hf 4f by 0.22 eV.", "not_calculated": "The lines of 1 further sort of atom in or beside the species.", "substrate": {"about": "Its own lines are of a hole in a supercell of 96 atoms of the bulk crystal, at the slab's calculated lattice. The scales' crystals have lattices of their own, so even a pure metal's line can differ a little from the one that sets its scale.", "binding_energy_eV": {"Ru 3d5/2": {"r²SCAN": 279.99, "RPBE": 280.0, "PBEsol": 279.99}}, "clean_face's_work_function_eV": {"r²SCAN": 5.21, "RPBE": 5.02, "PBEsol": 5.3}, "work_function_with_the_species_in_r²SCAN_eV": 4.56}, "lines": [{"line": "Al 2p3/2", "atom": "Al1", "which_is": "Al in CH4Al, bonded to H and C, and to O and 2 Ru of the surface", "atoms_like_it_with_itself": 1, "bond_lengths_ang": {"H": [1.91], "C": [1.93], "surface O": [1.84], "surface Ru": [2.49, 2.61]}, "height_over_the_clean_face's_outermost_heavy_atom_ang": 0.9, "binding_energy_eV": {"r²SCAN": 73.06, "RPBE": 73.09, "PBEsol": 73.05}, "shifts": [{"from": "free AlHMe2's Al bonded to H and 2 C", "eV": {"r²SCAN": -1.53, "RPBE": -1.64, "PBEsol": -1.43}, "initial-state_part_in_r²SCAN_eV": 1.61, "final-state_part_in_r²SCAN_eV": -3.14}], "in_r²SCAN": {"bader_charge_without_and_with_the_hole_e": [2.18, 1.6], "species'_gain_of_bader_electrons_with_the_hole": 1.32, "correction_for_the_hole's_images_already_included_eV": -0.02}}, {"line": "C 1s", "atom": "C2", "which_is": "C in CH3, bonded to 3 H, and to 3 Ru of the surface", "atoms_like_it_with_itself": 1, "bond_lengths_ang": {"H": [1.09, 1.1, 1.14], "surface Ru": [2.26, 2.32, 2.41]}, "height_over_the_clean_face's_outermost_heavy_atom_ang": 0.6, "binding_energy_eV": {"r²SCAN": 283.88, "RPBE": 283.97, "PBEsol": 284.04}, "shifts": [{"from": "free AlHMe2's C bonded to 3 H and Al", "eV": {"r²SCAN": -0.57, "RPBE": -0.66, "PBEsol": -0.41}, "initial-state_part_in_r²SCAN_eV": 2.79, "final-state_part_in_r²SCAN_eV": -3.36}], "in_r²SCAN": {"bader_charge_without_and_with_the_hole_e": [-0.4, -1.18], "species'_gain_of_bader_electrons_with_the_hole": 0.71, "correction_for_the_hole's_images_already_included_eV": -0.01}}, {"line": "C 1s", "atom": "C3", "which_is": "C in CH4Al, bonded to 3 H and Al", "atoms_like_it_with_itself": 1, "bond_lengths_ang": {"H": [1.09, 1.09, 1.09], "Al": [1.93]}, "height_over_the_clean_face's_outermost_heavy_atom_ang": 2.8, "doubt": "With a hole in every cell the work function is under 2 eV, so the species probably draws too many electrons. In one such test, putting the holes twice as far apart cut those by 30%, and the line by 0.11 eV.", "binding_energy_eV": {"r²SCAN": 283.73, "RPBE": 283.85, "PBEsol": 283.82}, "shifts": [{"from": "free AlHMe2's C bonded to 3 H and Al", "eV": {"r²SCAN": -0.72, "RPBE": -0.77, "PBEsol": -0.62}, "initial-state_part_in_r²SCAN_eV": 1.04, "final-state_part_in_r²SCAN_eV": -1.76}], "in_r²SCAN": {"bader_charge_without_and_with_the_hole_e": [-0.71, -1.38], "species'_gain_of_bader_electrons_with_the_hole": 0.58, "correction_for_the_hole's_images_already_included_eV": -0.26}}, {"line": "Ru 3d5/2", "atom": "Ru4", "which_is": "surface Ru bonded to H and 9 Ru, and to C of the species", "atoms_like_it_with_itself": 1, "bond_lengths_ang": {"H": [1.98], "Ru": "2.58 to 2.72", "species C": [2.32]}, "height_over_the_clean_face's_outermost_heavy_atom_ang": -1.2, "binding_energy_eV": {"r²SCAN": 279.63, "RPBE": 279.66, "PBEsol": 279.68}, "shifts": [{"from": "the substrate's own line", "eV": {"r²SCAN": -0.36, "RPBE": -0.34, "PBEsol": -0.32}, "initial-state_part_in_r²SCAN_eV": -0.32, "final-state_part_in_r²SCAN_eV": -0.04}], "in_r²SCAN": {"bader_charge_without_and_with_the_hole_e": [0.08, -0.21], "correction_for_the_hole's_images_already_included_eV": 0.0}}, {"line": "O 1s", "atom": "O5", "which_is": "surface O bonded to 3 Ru, and to Al of the species", "atoms_like_it_with_itself": 1, "bond_lengths_ang": {"Ru": [2.11, 2.12, 2.13], "species Al": [1.84]}, "height_over_the_clean_face's_outermost_heavy_atom_ang": 0.2, "binding_energy_eV": {"r²SCAN": 530.62, "RPBE": 530.68, "PBEsol": 530.91}, "in_r²SCAN": {"bader_charge_without_and_with_the_hole_e": [-1.19, -0.82], "correction_for_the_hole's_images_already_included_eV": 0.0}}, {"line": "Ru 3d5/2", "atom": "Ru6", "which_is": "surface Ru bonded to H and 9 Ru, and to Al of the species", "atoms_like_it_with_itself": 1, "bond_lengths_ang": {"H": [1.66], "Ru": "2.62 to 2.73", "species Al": [2.49]}, "height_over_the_clean_face's_outermost_heavy_atom_ang": -1.2, "binding_energy_eV": {"r²SCAN": 279.72, "RPBE": 279.74, "PBEsol": 279.71}, "shifts": [{"from": "the substrate's own line", "eV": {"r²SCAN": -0.27, "RPBE": -0.26, "PBEsol": -0.28}, "initial-state_part_in_r²SCAN_eV": -0.37, "final-state_part_in_r²SCAN_eV": 0.1}], "in_r²SCAN": {"bader_charge_without_and_with_the_hole_e": [-0.31, -0.57], "correction_for_the_hole's_images_already_included_eV": 0.0}}, {"line": "Ru 3d5/2", "atom": "Ru7", "which_is": "surface Ru bonded to O and 9 Ru, and to C of the species", "atoms_like_it_with_itself": 2, "bond_lengths_ang": {"O": [2.04], "Ru": "2.56 to 2.87", "species C": [2.26]}, "height_over_the_clean_face's_outermost_heavy_atom_ang": -1.1, "binding_energy_eV": {"r²SCAN": 280.14, "RPBE": 280.12, "PBEsol": 280.13}, "shifts": [{"from": "the substrate's own line", "eV": {"r²SCAN": 0.14, "RPBE": 0.13, "PBEsol": 0.14}, "initial-state_part_in_r²SCAN_eV": 0.22, "final-state_part_in_r²SCAN_eV": -0.08}], "in_r²SCAN": {"bader_charge_without_and_with_the_hole_e": [0.33, 0.01], "correction_for_the_hole's_images_already_included_eV": 0.0}}], "agreement_of_the_functionals": {"shifts_whose_sign_they_agree_on": 6, "shifts_whose_sign_they_disagree_on": 0, "their_mean_span": "0.12 eV, or 19% of the shifts' mean size"}, "clean_face's_top_atoms'_binding_energies_in_r²SCAN_eV": ["O bonded to 3 Ru, 0.0 Å deep: 530.12", "Ru bonded to O and 9 Ru, 1.1 Å deep: 280.10", "Ru bonded to 9 Ru, 1.2 Å deep: 279.49", "Ru bonded to 12 Ru, 3.2 Å deep: 280.20"], "structure": {"about": "In Å, with z along the outward normal. The atoms with lines are numbered, and the rest of the species and the slab's nearest atoms follow.", "cell_ang": [[10.788, 0.0, 0.0], [-5.394, 9.343, 0.0], [0.0, 0.0, 21.0]], "atoms": ["Al1 0.00 0.00 0.00", "C2 -1.35 3.81 -0.26", "C3 -0.04 0.15 1.93", "Ru4 -1.42 5.24 -2.09", "O5 -1.40 -0.99 -0.68", "Ru6 1.27 0.58 -2.06", "Ru7 -0.16 2.89 -1.95", "H 1.69 0.74 -0.46", "H 0.38 -0.74 2.39", "H -1.06 0.27 2.29", "H 0.55 1.01 2.27", "H -0.49 3.55 0.37", "H -1.45 4.94 -0.13", "H -2.25 3.39 0.22", "O 1.38 3.74 -0.90", "Ru -0.01 -1.82 -2.04", "Ru -2.83 -1.78 -2.02", "Ru -1.46 0.62 -2.07", "O -4.20 3.72 -0.91", "Ru -2.71 2.86 -2.00", "Ru -1.41 3.66 -4.13", "Ru -2.79 6.04 -4.12", "Ru -0.05 6.04 -4.12", "Ru 1.27 -1.02 -4.14", "Ru -0.10 1.38 -4.15", "Ru 2.64 1.37 -4.15", "Ru -2.84 7.53 -2.03", "Ru 2.71 2.87 -2.05", "Ru 3.97 0.66 -2.04", "Ru -4.14 5.34 -2.05", "Ru 1.30 5.36 -2.04", "Ru 0.02 7.54 -2.03", "Ru 1.27 3.68 -4.17", "O -1.40 8.34 -0.91", "Ru -1.42 -4.08 -2.14", "Ru -4.11 0.58 -2.14", "Ru -1.42 -0.98 -4.18"]}, "run_times": ["the ground state of a slab in VASP, in PBEsol and then RPBE and then r²SCAN (78 atoms): 1,553 s on 16 vCPUs (AMD EPYC).", "a core hole of a slab in VASP, in PBEsol and then RPBE and then r²SCAN, 7 runs (78 atoms): 1,522 to 2,080 s each on 16 vCPUs (AMD EPYC)."]}